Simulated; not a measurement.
{"formula": "Cs5Au3F", "space_group": "I4/mcm", "property": "orbital make-up of the electronic states", "method": {"name": "r²SCAN, with Löwdin's projections of the states", "program": "our DFT code", "known_error": "In our tests on 61 crystals, our DFT code and VASP agreed within 0.05 eV on a centre and 1 point on a share nine times in ten, but another choice of orbitals often changes a share by 10 to 60% of itself, and typically moves a centre by 0.1 eV, or by 0.3 for an early metal's d and 0.7 for a metal's p."}, "notes": ["Our DFT code projects the states on free atoms' orbitals, made orthogonal by Löwdin's method, and our own script averages over energy, so counts and shares are approximate.", "A shell's centre is the mean energy of the middle 80% of its filled states, over all its element's atoms, and its marks are the means around their 10% and 90% points. Its count includes its share of the bonds, so a formally empty shell has one too.", "What a shell has below the lowest energy that is counted, as in the 2s bands of N, O and F, is left out, so its count can be short.", "Energies are from the Fermi level, and states are counted down to −12 eV, or −17 for Cs 5p. A shell may have gaps between its marks, so its centre is a mean and needn't be a level. Weight in a distant band can pull a mark far out, and the centre too.", "Densities of states are of both spins, and are converged to about 5%, except beside narrow peaks and in dips. Those at the Fermi level are averaged over about 0.1 eV, so beside a steep edge they take in its tail.", "The empty d shell of Cs isn't projected on, though those of Ca, Sr and Ba are. So the other atoms' figures take in part of that weight, and can read up to about a fifth higher than they would beside one of those three.", "These states are calculated without spin–orbit coupling, which would split Au 5d and Cs 5p."], "caution": "Some of these results are doubtful; see the notes after them.", "values": {"filled_shells": {"Cs 5p": {"electrons_per_atom": 6.0, "centre_eV": -10.74, "lower_mark_eV": -11.2, "upper_mark_eV": -10.5}, "Au 5d": {"electrons_per_atom": 9.9, "centre_eV": -4.26, "lower_mark_eV": -4.8, "upper_mark_eV": -3.9}, "F 2p": {"electrons_per_atom": 5.8, "centre_eV": -5.45, "lower_mark_eV": -6.0, "upper_mark_eV": -5.4}}, "states_at_the_fermi_level_per_eV_per_atom": 0.55, "mean_states_per_eV_per_atom_in_ranges_from_the_fermi_level": {"−1.5 to 0 eV": 0.075, "−0.3 to 0 eV": 0.37, "0 to 0.3 eV": 0.63, "0 to 1.5 eV": 0.77}, "shares_at_the_fermi_level_percent": {"the rest": 99}, "states_at_the_fermi_level_per_eV_per_atom_of_its_element": {"Au 5d": 0.007, "F 2p": 0.02}}, "structure": {"cell": {"a": 9.215, "c": 17.484}, "sites": [["Cs", "4c", 0, 0, 0], ["Cs", "16l", 0.1657, 0.6657, 0.1487], ["Au", "4a", 0, 0, 0.25], ["Au", "8h", 0.389, 0.889, 0], ["F", "4b", 0, 0.5, 0.25]], "relaxed_in": "r²SCAN", "starting_structure": "a calculated one from the Alexandria database"}, "ground_state": {"method": "r²SCAN", "program": "our DFT code", "energy_above_hull_meV_per_atom": 26, "magnetic_order": "none"}, "notes_on_the_results": {"notes": ["Within 1.5 eV of the Fermi level the density of states, per eV and atom and averaged over about 0.1 eV, is highest (1.51) at the upper end of that range. Unaveraged, it is under 0.002, as in a gap or a very light band, from about −2.12 to −0.27 eV.", "The rest of the states lies in shells that aren't named, such as most elements' outer s, or in no orbital, as between the atoms. At the Fermi level it is so large that the named shells are a poor description. Most metals' empty p shells aren't projected on, so their neighbours' counts and shares take in part of that weight."]}, "run_times": {"this_property": ["Our DFT code, r²SCAN single point with density of states (18 atoms, 5×5×5 k-mesh, 8×8×8 k-mesh for the density of states): 84 s on 16 vCPUs (Intel Xeon)."]}}